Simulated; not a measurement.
{"formula": "CuZnNiF6", "space_group": "P4_2nm", "property": "orbital make-up of the electronic states", "method": {"name": "r²SCAN+U (U = 3 eV on Cu and 2.4 eV on Ni), with Löwdin's projections of the states", "program": "our DFT code", "known_error": "In our tests on eleven compounds of Cr to Ni, VASP's U, which acts on other orbitals than our DFT code's, gave the d states 1 to 9 points more of the valence edge, in one made the lowest empty state another band's, and moved the d states' centre up by up to 0.4 eV and the anion's p down by up to 0.6 in the five where those were compared, while another choice of orbitals often changes a share by 10 to 60% of itself."}, "notes": ["Our DFT code projects the states on free atoms' orbitals, made orthogonal by Löwdin's method, and our own script averages over energy, so counts and shares are approximate.", "A shell's centre is the mean energy of the middle 80% of its filled states, over all its element's atoms, and its marks are the means around their 10% and 90% points. Its count includes its share of the bonds, so a formally empty shell has one too.", "What a shell has below the lowest energy that is counted, as in the 2s bands of N, O and F, is left out, so its count can be short.", "In our tests against measurement (in arXiv:1505.05245 and arXiv:2007.11150), r²SCAN put the d states of Zn and Cd 1.6 to 3.2 eV too high.", "Energies are from the valence-band top, and states are counted down to −12 eV, or −17 for Zn 3d. A shell may have gaps between its marks, so its centre is a mean and needn't be a level. Weight in a distant band can pull a mark far out, and the centre too.", "The U lowers the filled states of the shell that it acts on and raises the empty ones, so these figures depend on its size.", "The shares of the highest filled and the lowest empty state are means over any states that are degenerate with them. Those within 0.3 eV can differ, since a flatter band nearby can outweigh that state.", "The rest of the states lies in shells that aren't named, such as most elements' outer s, or in no orbital, as between the atoms. Most metals' empty p shells aren't projected on, so their neighbours' counts and shares take in part of that weight.", "The remaining notes are on the crystal's structure and ground state.", "In our tests on five chlorides and bromides, the gap in r²SCAN with a U was up to 1.5 eV too narrow. We have tested no fluoride, whose gap may be several eV too narrow.", "r²SCAN+U can choose the wrong magnetic order, or give one to a crystal that really has none.", "Where Cu is beyond divalent, the gap and the moments can be false: r²SCAN with a U gave both to LaCuO₃, whose films are paramagnetic metals (Wang et al., arXiv:2504.07369, 2025)."], "caution": "The crystal's structure or ground state is in some doubt; see the notes after the results.", "structure": {"cell": {"a": 4.615, "c": 9.513}, "sites": [["Cu", "2a", 0, 0, 0], ["Zn", "2a", 0, 0, 0.3316], ["Ni", "2a", 0, 0, 0.6665], ["F", "4c", 0.1976, 0.1976, 0.829], ["F", "4c", 0.2041, 0.2041, 0.5005], ["F", "4c", 0.1996, 0.1996, 0.1679]], "relaxed_in": "r²SCAN+U (U = 3 eV on Cu and 2.4 eV on Ni)", "starting_structure": "a calculated one from the Alexandria database"}, "values": {"filled_shells": {"Cu 3d": {"electrons_per_atom": 9.1, "centre_eV": -3.16, "lower_mark_eV": -5.5, "upper_mark_eV": -1.0}, "Zn 3d": {"electrons_per_atom": 10.0, "centre_eV": -3.47, "lower_mark_eV": -5.2, "upper_mark_eV": -1.5}, "Ni 3d": {"electrons_per_atom": 8.1, "centre_eV": -1.94, "lower_mark_eV": -5.1, "upper_mark_eV": -0.6}, "F 2p": {"electrons_per_atom": 5.8, "centre_eV": -3.47, "lower_mark_eV": -5.6, "upper_mark_eV": -1.3}}, "shares_within_0.3_eV_of_the_valence_band_top_percent": {"F 2p": 45, "Cu 3d": 42, "Ni 3d": 9, "Zn 3d": 3, "the rest": 1}, "shares_within_0.3_eV_of_the_conduction_band_bottom_percent": {"Cu 3d": 81, "F 2p": 15, "the rest": 3}, "shares_of_the_highest_filled_state_percent": {"F 2p": 49, "Cu 3d": 33, "Ni 3d": 12, "Zn 3d": 5, "the rest": 1}, "shares_of_the_lowest_empty_state_percent": {"Cu 3d": 84, "F 2p": 11, "the rest": 5}, "other_spins_edge_below_the_valence_band_top_eV": 0.38, "other_spins_edge_above_the_conduction_band_bottom_eV": 1.99, "top_and_bottom_have_opposite_spins": false}, "ground_state": {"method": "r²SCAN+U", "program": "our DFT code", "energy_above_hull_meV_per_atom": 14, "magnetic_order": "ferrimagnetic", "kind_of_order_is_decided_in_this_method": false}, "notes_on_the_results": {"notes": ["The remaining notes are on the crystal's structure and ground state.", "The magnetic order is undecided, since the lowest states are too close to rank with confidence.", "The electrons with a U may settle in several states, and this is the lowest that a search found in this cell."]}, "run_times": {"this_property": ["Our DFT code, r²SCAN+U single point with density of states (18 atoms, 108 k-points, 864-point k-mesh for the density of states, spin-polarised): 69 s on 16 vCPUs (AMD EPYC)."]}}